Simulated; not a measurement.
{"formula": "Ca5PbBr12", "space_group": "C2/m", "property": "relaxed structure and formation energy", "method": {"name": "r²SCAN+rVV10", "program": "our DFT code", "known_error": "On layered crystals in our tests, it missed measured formation enthalpies by 0.08 eV per atom and volumes by 1.9% on average. Its competing phases and elements may have used any of our builds. Put on one zero, their energies agreed within 0.13 meV per atom in nine of ten, but about one magnetic run in fifty ended in another state."}, "notes": ["A learned potential took the relaxation's first steps, and DFT finished it. No distortion of lower symmetry was looked for, except any that an order of spins or orbitals brings, so the crystal may be unstable against one.", "The values with spin–orbit coupling rest on a further run, with no atom moved. All the others leave it out. In our tests on six compounds, our DFT code and VASP differed by 0.01 eV per atom on average in the coupling's effect on the formation energy.", "The hull is built from a list of measured and predicted phases of these elements, in the same method. Most of those were relaxed by a learned potential and then loosely by DFT, which in a few left the potential's cell as it was.", "Without spin–orbit coupling, which lowers free atoms of Tl, Pb, Bi and Po, the cohesive energy is too high.", "A label such as Ca1 counts that element's sites, in the structure's order.", "The formation energy is relative to fcc Ca, fcc Pb and solid Br₂.", "Without spin–orbit coupling, the gap in r²SCAN+rVV10 of a halide of Tl or Pb is typically about 10% too narrow.", "With spin–orbit coupling a gap in r²SCAN+rVV10 is usually too narrow, so it needn't be nearer the real one than the gap without."], "caution": "Some of these results are doubtful; see the notes after them.", "structure": {"cell": {"a": 7.379, "b": 12.781, "c": 12.716, "beta": 101.16}, "sites": [["Ca", "2a", 0, 0, 0], ["Ca", "4g", 0, 0.3336, 0], ["Ca", "4h", 0, 0.1667, 0.5], ["Pb", "2d", 0, 0.5, 0.5], ["Br", "4i", 0.1952, 0, 0.6283], ["Br", "4i", 0.3749, 0, 0.1244], ["Br", "8j", 0.1257, 0.1666, 0.877], ["Br", "8j", 0.2166, 0.3262, 0.6283]], "relaxed_in": "r²SCAN+rVV10", "before_relaxation": {"source": "a calculated one from the Alexandria database", "space_group": "C2/m", "cell": {"a": 7.482, "b": 12.984, "c": 14.106, "beta": 90.05}, "sites": [["Ca", "2a", 0, 0, 0], ["Ca", "4g", 0, 0.3334, 0], ["Ca", "4h", 0, 0.1666, 0.5], ["Pb", "2d", 0, 0.5, 0.5], ["Br", "4i", 0.1523, 0, 0.6139], ["Br", "4i", 0.3339, 0, 0.1097], ["Br", "8j", 0.1662, 0.1666, 0.8906], ["Br", "8j", 0.1738, 0.3262, 0.6139]]}}, "values": {"formation_energy_eV_per_atom": -2.085, "energy_above_hull_meV_per_atom": 7, "cohesive_energy_eV_per_atom": 3.86, "band_gap_eV": 4.24, "density_g_per_cm3": 3.86, "volume_Å3_per_atom": 32.68, "magnetic_order": "none", "formation_energy_with_spin_orbit_eV_per_atom": -2.066, "band_gap_with_spin_orbit_eV": 3.6, "dimensions_of_bonding": 2, "is_polar": false, "nearest_neighbours_Å": {"Ca–Br": 2.89, "Pb–Br": 3.02}, "neighbours": {"Ca1, Ca2 and Ca3": "6 Br at 2.89 to 2.91 Å [CaBr₆ octahedron, angles 85 to 95°]", "Pb": "6 Br at 3.02 Å [PbBr₆ octahedron, angles 85 to 95°]", "Br1 and Br4": "2 Ca at 2.89 Å and 1 Pb at 3.02 Å", "Br2 and Br3": "3 Ca at 2.90 to 2.91 Å"}, "lowest_mixture_of_other_formulas": [{"formula": "CaBr2", "space_group": "R-3m", "share_of_atoms": 0.833, "formation_energy_eV_per_atom": -2.298, "structure_is_from": "Alexandria"}, {"formula": "PbBr2", "space_group": "Pnma", "share_of_atoms": 0.167, "formation_energy_eV_per_atom": -1.055, "structure_is_from": "the Materials Project"}], "energy_above_that_mixture_meV_per_atom": 7}, "notes_on_the_results": {"notes": ["Through their 6 Br, Ca1 and Ca2 each share edges with 6 Ca. Through its 6 Br, Ca3 shares edges with 3 Ca and 3 Pb. Through its 6 Br, Pb shares edges with 6 Ca.", "The strongest bonds, judged by their lengths, form layers, and the shortest contact between those is Br–Br at 3.93 Å.", "The CaBr₂ in the mixture lies 7 meV per atom below a measured form, which is in space group Pnnm (COD 4031227).", "Another structure of this formula, one from Alexandria in space group C2/m too but with its atoms arranged differently, lies 6 meV per atom above the crystal.", "No moments survive from a start with parallel spins.", "Whether the band gap is direct is left open, since the calculated cell is nearly 3 copies of a smaller one, whose bands it folds together."]}, "run_times": {"relaxation_and_ground_state": ["The learned potential PET-MAD, first guess at the structure, which DFT may not use (18 atoms): 11 s on 4 vCPUs (AMD EPYC).", "Our DFT code, r²SCAN+rVV10 single point (18 atoms, 18 k-points, spin-polarised): 8 s on 16 vCPUs (Intel Xeon).", "Our DFT code, r²SCAN+rVV10 single point (18 atoms, 12 k-points): 8 s on 4 vCPUs (Intel Xeon).", "Our DFT code, r²SCAN+rVV10 relaxation, 3 runs (18 atoms): from 7 s (18 k-points, 2 steps) to 19 s (63 k-points, 2 steps) on 16 vCPUs (Intel Xeon), summing to 43 s.", "Our DFT code, r²SCAN+rVV10 single point with band energies, 3 runs (18 atoms, 18 k-points): from 10 s (bands at 15 k-points) to 32 s (bands at 53 k-points) on 16 vCPUs (Intel Xeon), summing to 57 s.", "Our DFT code, r²SCAN+rVV10+SOC single point with band energies, 2 runs (18 atoms, 12 k-points): 25 s (bands at 9 k-points) and 39 s (with a search for the band edges over many further k-points) on 16 vCPUs (Intel Xeon).", "Together these used 47 vCPU-minutes."]}}